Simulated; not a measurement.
{"property": "capture of carriers at a defect's level", "host": "Hf₀.₅Zr₀.₅O₂ in hafnia's polar orthorhombic form, with Hf and Zr in alternate (001) planes", "formula": "HfZrO4", "space_group": "Pc", "defect": "N on a site of O", "symbol": "N_O", "level": "(+4/+3)", "series": ["Capture at the levels of N_O in Hf₀.₅Zr₀.₅O₂ in hafnia's polar orthorhombic form, with Hf and Zr in alternate (001) planes", "Capture at the (+4/+3) level of N_O in Hf₀.₅Zr₀.₅O₂ in hafnia's polar orthorhombic form, with Hf and Zr in alternate (001) planes, alone and with a neighbouring defect", "Capture at the (+4/+3) level of defects on a site of O in Hf₀.₅Zr₀.₅O₂ in hafnia's polar orthorhombic form, with Hf and Zr in alternate (001) planes", "Capture at the (+4/+3) level of N on an anion's site, in several hosts"], "method": "Every value is calculated by DFT, and not measured, in our plane-wave PAW DFT code. Each is under its method's name: the screened hybrid HSE06; DD-r²SCAN, which is r²SCAN with a share of 1/ε∞ = 0.205 of unscreened exact exchange; the middle-range hybrid HISS; or plain r²SCAN, whose gap is too narrow. The cell has 144 sites, on r²SCAN's lattice, with one mean-value k-point and smooth cutoffs centred on 510 eV (HSE06 and HISS) and 540 eV (DD-r²SCAN and r²SCAN). Each charge's start came from a search of many sites, shapes and spins in r²SCAN and HSE06, on an earlier build. HSE06 relaxed those starts. To find two states that a downhill path joins, one charge's structure is then given the other charge and relaxed. Each method relaxed both states at those spins, and followed each along the line through the minima, with closed shells kept unpolarised. Lower electronic states were searched for at both minima's structures, and not at the other points. The points take a looser SCF tolerance than the default, which moved a test's energy by under 0.2 meV. Where the carrier leaves its orbital on the defect, the difference of the two curves is extended as a straight line. Levels have Kumagai and Oba's correction (Phys. Rev. B 89, 195205), and count from that method's own band edges. The ions beyond the cell are added, as a second vibration that a point charge displaces, to the relaxation energies, Huang–Rhys factors, light, barriers and cross-sections. Cross-sections follow Alkauskas, Yan and Van de Walle (Phys. Rev. B 90, 075202), on each method's anharmonic curves. All take HSE06's electron–phonon coupling with the bands within 26 meV of the edge, uncorrected for the cell's charge, and a point charge's Sommerfeld factor at HSE06's harmonic mean mass. That analysis is by our own code. There is no spin–orbit coupling, dispersion term, vibrational entropy or narrowing of the gap by vibrations.", "lab_check": {"result": "This kind missed most of the marks that were set before it was compared with measurements. Only its levels passed. The figures are HSE06's, mostly for Si, Ge and GaN, and no gate oxide or silicon nitride was checked.", "levels": "Passed in HSE06 and DD-r²SCAN, and missed in the other two. 55 of 57 were found, and missed by 0.13 eV on average (10% of the gap), and by up to 0.67. DD-r²SCAN's missed by 0.13, HISS's by 0.18 and r²SCAN's by 0.28. Differences within a host missed by 0.14 eV, which is 90% of their mean size, though those over 0.2 eV had the right sign in 93% of pairs. The only three in oxides (Ga₂O₃ and ZnO) were all about 0.4 eV too shallow (34 to 71% of their depth). HSE06's gaps of GaN and AlN are 8% too narrow, and the other hybrids' 5 to 16% too wide. Oxides' gaps may be further off.", "relaxation_energies": "Missed. 20 were too large by 0.17 eV on average (53% of the measured mean), as an offset and not a factor, and the other hybrids' were larger still. In GaN about 0.07 eV of that comes from how the measured ones are defined. Changes within a host were good to 28%, and those over 0.1 eV had the right sign in 96% of pairs. Ten phonon energies were 37% too low, largely as they leave out the ions beyond the cell.", "light": "Missed. All 16 energies were too low, by 0.45 eV on average (17%; DD-r²SCAN's missed by 12% and HISS's by 11%) and by up to 1.3 in ZnO, though changes over 0.2 eV within a host all had the right sign. Ten widths in GaN were within 11% on average, but their order was unreliable.", "cross_sections": "Missed badly. 30 of 44 got a value. The 16 that release under three times their relaxation energy were off by a median factor of 10, and by up to 10⁵. The other 14 were off by a median factor of about 6,000, and by up to 10¹⁰ or more, nearly all too low, as were all 7 at attractive centres.", "barriers": "Missed. The cross-sections' own had a value for only 11, which missed by 0.02 eV on average, or as much as their size. Of the 16 classical barriers on the curves, 8 were under 0.1 eV, and the rest were 0.12 to 2.3 eV. So a high barrier or a small cross-section here doesn't show that the real capture is slow."}, "known_error": "A random sample, of 69 levels of 25 defects, was repeated in HSE06 in a cell about twice as large, at one k-point. In gaps over 2 eV the levels moved by 0.3% of the gap on average, the relaxation energies by 1.5% of their mean and the barriers by 5% of theirs. In narrower gaps those were 1.3%, 7% and 27%, the last mostly in a few cases. Cross-sections typically moved under twofold, but at worst by over 10⁵ (in Ge). By the later, fuller set of those repeats, about one in nine distances between the minima, and one in seven Huang–Rhys factors, moved by 10% or more. Searching 26 crossings in all coordinates changed their barriers by about 20% of their mean, and lowered 5 by over 0.1 eV. In a small cell, VASP's HSE06 repeated 172 sums of the two relaxation energies to 0.3% of their mean in the wider gaps, and to 0.5% in the narrower. In one more it ended in another electronic state, and was 55% higher. A barrier that rests on an extended curve is rough. Searching 61 defects again, with three times the random moves, found a lower state at 7 of their 183 stable charges (4%).", "definitions": "Q is the mass-weighted distance along the straight line from the higher charge's minimum (x = 0) to the lower's (x = 1). A charge's relaxation energy is its energy at the other's structure above its own minimum. Its phonon energy is from the cell's curvature along Q about that minimum, and its Huang–Rhys factor counts the phonons in its relaxation. A barrier on the curves is the least classical energy at which the two states meet, with the carrier at its band's edge. Tunnelling or a crossing off the line can make a real activation energy far lower, and a repulsive centre's field adds to it. Marcus's is (released − λ)²/4λ, for the mean relaxation energy λ, where the two are within twofold. A capture is inverted if it releases more than the final charge's relaxation energy. Light's energies are vertical ones, between the level and that band's edge. They're given where they lie in the gap and both charges keep the carrier on the defect, and don't show that it glows. A width is at half height, for a Gaussian. It takes one vibration along the line for all those in the cell, and so is narrower than they would give wherever soft and stiff ones both take part. A cross-section is for direct capture by many phonons alone, into one final structure, and is the coefficient over √(3kT/m), with the density-of-states mass. It leaves out capture through excited or hydrogen-like states, other vibrations, Auger capture and light, so a real one can be far larger. The carrier is taken to be in its band, though many oxides trap holes by themselves. A host's atom between the sites, with an empty site beside it, has sometimes just swung aside by about 1 Å, with its bonds whole. A small v is a vacancy.", "notes_with_values_in_HSE06_unless_they_name_another_method": ["In this host HSE06 traps a hole with no defect, about 0.35 eV from its band's edge. So a defect binds one only by as much as its level is deeper than that."], "band_gap_eV": {"HSE06": 5.62, "DD-r²SCAN": 6.33, "HISS": 6.49, "r²SCAN": 4.47}, "level_above_valence_band_eV": {"HSE06": 1.13, "DD-r²SCAN": 1.48, "HISS": 1.65, "r²SCAN": 0.35}, "distance_between_the_minima_u½Å": {"HSE06": 3.08, "DD-r²SCAN": 3.1, "HISS": 3.16, "r²SCAN": 2.89}, "longest_move_of_an_atom_Å": {"HSE06": 0.17, "DD-r²SCAN": 0.17, "HISS": 0.17, "r²SCAN": 0.15}, "part_of_each_relaxation_energy_from_ions_beyond_the_cell_eV": 0.29, "states": [{"charge": 4, "net_spin_μB": 1, "structure_in_HSE06": "One N lies between the sites, with 2 O at 1.33 Å, 1 Hf at 2.25 Å and 2 Zr at 2.49 to 2.79 Å. A 4-fold site of O is empty, 1.60 Å from the N. Of the host's other atoms, these have drawn together: Zr–O from 3.23 to 2.45 Å.", "relaxation_is_a_rough_one_from_an_extended_curve_in": "r²SCAN", "relaxation_energy_eV": {"HSE06": 1.36, "DD-r²SCAN": 1.42, "HISS": 1.52, "r²SCAN": 1.09}, "phonon_energy_meV": {"HSE06": 31, "DD-r²SCAN": 32, "HISS": 32, "r²SCAN": 31}, "Huang_Rhys_factor": {"HSE06": 38.0, "DD-r²SCAN": 39.0, "HISS": 42.0, "r²SCAN": 29.0}}, {"charge": 3, "net_spin_μB": 0, "structure_in_HSE06": "A 4-fold site of O is empty, 1.47 Å from the N. Of the host's other atoms, these have drawn together: Zr–O from 3.23 to 2.45 Å.", "relaxation_energy_eV": {"HSE06": 1.48, "DD-r²SCAN": 1.53, "HISS": 1.62, "r²SCAN": 1.34}, "phonon_energy_meV": {"HSE06": 34, "DD-r²SCAN": 34, "HISS": 35, "r²SCAN": 33}, "Huang_Rhys_factor": {"HSE06": 39.0, "DD-r²SCAN": 40.0, "HISS": 42.0, "r²SCAN": 35.0}}], "electron_capture": {"reaction": "N_O(+4) + e⁻ → N_O(+3)", "centre": "attractive", "energy_released_eV": {"HSE06": 4.49, "DD-r²SCAN": 4.85, "HISS": 4.85, "r²SCAN": 4.11}, "Marcus's_barrier_eV": {"HSE06": 1.66, "DD-r²SCAN": 1.94, "HISS": 1.71, "r²SCAN": 1.74}, "emitted_light_eV": {"HSE06": 3.0, "DD-r²SCAN": 3.32, "HISS": 3.23, "r²SCAN": 2.78}, "its_width_at_0_K_eV": {"HSE06": 0.58, "DD-r²SCAN": 0.59, "HISS": 0.61, "r²SCAN": 0.57}, "absorbed_light_that_frees_the_carrier_eV": {"DD-r²SCAN": 6.27, "HISS": 6.37}, "doubts_on_the_cross_section": "In HSE06 the capture releases over three times its relaxation energy, where one vibration gives far too little, and other routes usually take over. An attractive centre often captures much faster through its hydrogen-like states.", "direct_multiphonon_cross_section_at_300_K_cm²": {"HSE06": "under 1e-24", "DD-r²SCAN": "under 1e-24", "HISS": "under 1e-24", "r²SCAN": "under 1e-24"}, "in_HSE06": {"coupling_eV_per_u½Å": 0.022, "coupling_taken_at": "N_O(+3)", "Sommerfeld_factor_at_300_K": 37.0}}, "hole_capture": {"reaction": "N_O(+3) + h⁺ → N_O(+4)", "centre": "repulsive", "energy_released_eV": {"HSE06": 1.13, "DD-r²SCAN": 1.48, "HISS": 1.65, "r²SCAN": 0.35}, "barrier_rests_on_an_extended_curve_in": "DD-r²SCAN", "barrier_on_the_curves_eV": {"HSE06": 0.01, "DD-r²SCAN": 0.0, "HISS": 0.0}, "Marcus's_barrier_eV": {"HSE06": 0.01, "DD-r²SCAN": 0.0, "HISS": 0.0, "r²SCAN": 0.15}, "emitted_light_eV": {"DD-r²SCAN": 0.06, "HISS": 0.12}, "absorbed_light_that_frees_the_carrier_eV": {"HSE06": 2.61, "DD-r²SCAN": 3.01, "HISS": 3.26, "r²SCAN": 1.69}, "doubts_on_the_cross_section": "A point charge overstates the repulsion of so heavy or weakly screened a carrier.", "direct_multiphonon_cross_section_at_300_K_cm²": {"HSE06": 3.7e-19, "DD-r²SCAN": 5.8e-19, "HISS": 5.5e-19, "r²SCAN": 1.8e-21}, "its_range_among_the_hybrids_in_decades": 0.2, "in_HSE06": {"coupling_eV_per_u½Å": 0.032, "coupling_taken_at": "N_O(+4)", "Sommerfeld_factor_at_300_K": 2e-05, "coefficient_at_300_K_cm³_per_s": 2.7e-12, "cross_section_cm²": {"150 K": 1.5e-20, "450 K": 1.6e-18}, "its_activation_energy_near_300_K_eV": 0.1}}, "agreement_between_methods": {"the_level_lies": {"in the gap's lower half": "HSE06, DD-r²SCAN, HISS and r²SCAN"}, "the_lower_barrier_on_the_curves_is": {"the hole's": "HSE06, DD-r²SCAN, HISS and r²SCAN"}, "the_electron's_capture_is": {"inverted": "HSE06, DD-r²SCAN, HISS and r²SCAN"}, "the_hole's_capture_is": {"not inverted": "HSE06 and r²SCAN", "inverted": "DD-r²SCAN and HISS"}, "range_of_λ_among_the_hybrids_as_percent_of_its_mean": 10}, "atoms_in_HSE06": {"orbital_that_takes_the_carrier": "By Löwdin's projections at x = 0.5 and one k-point, which can make like atoms differ, it has 46% on N1 (mostly p), 14% on O1 (mostly p), 12% on O2 (mostly p), 6% on Hf1 (mostly d) and 6% on Zr1 (mostly d), and 1% on the half of the atoms that is furthest from the defect.", "bonds_and_near_distances_that_change_most_Å_from_+4_to_+3": ["Zr1–N1 2.487 → 2.240", "Zr1–O9 3.145 → 2.940", "Hf3–O2 2.349 → 2.217", "O1–N1 1.330 → 1.437", "Hf1–O1 2.335 → 2.234", "O10–Zr1 2.057 → 2.148"], "columns": "atom | place at x = 0, in Å from the defect's middle | move to x = 1, in Å | moments at x = 0 and 1, in μB | Bader charges likewise", "nearest_atoms": ["N1 | 0.17 0.76 0.16 | -0.10 -0.11 -0.01 | 0.49 0.00 | 0.12 -0.25", "O1 | 1.38 1.27 0.39 | 0.00 -0.08 0.02 | 0.18 0.00 | -0.82 -0.93", "O2 | -0.74 1.73 0.30 | -0.05 0.06 -0.11 | 0.15 0.00 | -0.84 -0.93", "Hf1 | 1.34 0.21 -1.69 | -0.05 0.05 0.07 | 0.04 0.00 | 2.72 2.71", "O3 | -0.36 -0.79 -2.49 | -0.01 0.00 -0.01 | 0.00 0.00 | -1.40 -1.40", "Hf2 | -1.47 -2.27 -1.42 | 0.00 0.02 0.01 | 0.00 0.00 | 2.76 2.76", "O4 | -0.76 -2.99 0.40 | 0.01 -0.01 0.00 | 0.00 0.00 | -1.39 -1.39", "O5 | -0.37 -0.86 2.28 | 0.01 -0.05 0.09 | 0.03 0.00 | -1.39 -1.39", "O6 | -2.63 -1.06 -0.13 | 0.06 0.05 0.00 | 0.00 0.00 | -1.39 -1.39", "O7 | 2.34 -1.01 -0.21 | 0.00 -0.05 0.03 | 0.00 0.00 | -1.40 -1.40", "Zr2 | 1.07 -2.42 1.43 | 0.00 -0.01 0.01 | 0.00 0.00 | 2.73 2.73", "O9 | 0.24 1.91 2.83 | -0.04 -0.05 -0.03 | 0.00 0.00 | -1.38 -1.38", "Hf3 | -1.44 3.00 -1.54 | 0.01 0.00 0.00 | 0.02 0.00 | 2.79 2.79", "O10 | -3.08 -1.13 2.45 | 0.04 0.02 -0.01 | 0.00 0.00 | -1.37 -1.38"]}, "curves_in_HSE06": {"columns": "x | Q in u½Å | the cell's energy in eV above its own minimum, of N_O(+4) | of N_O(+3). Brackets mark a point that the curve leaves out, as one charge's electrons are changing their state there or before it, and a dash one that wasn't obtained.", "points": ["-1.52 | -4.68 | 2.609 | 6.615", "-1.12 | -3.46 | 1.404 | 4.887", "-0.74 | -2.27 | 0.602 | 3.395", "-0.36 | -1.10 | 0.141 | 2.142", "0.00 | 0.00 | 0.000 | 1.199", "0.25 | 0.77 | 0.068 | 0.688", "0.50 | 1.54 | 0.273 | 0.312", "0.75 | 2.31 | 0.612 | 0.079", "1.00 | 3.08 | 1.071 | 0.000", "1.33 | 4.11 | (1.739) | 0.148", "1.67 | 5.14 | – | 0.610", "2.00 | 6.17 | – | 1.410", "2.35 | 7.23 | – | 2.609"]}, "host_crystal": {"primitive_cell_Å": ["0.0000 5.0511 0.0000", "-0.0077 0.0000 5.0781", "5.2654 0.0000 -0.0080"], "supercell_matrix": [[-2, 1, -1], [1, -2, -1], [-1, -2, 1]], "nearest_image_Å": 12.5, "means_over_directions_in_r²SCAN": {"optical_permittivity": 4.88, "static_permittivity": 23.6, "mean_longitudinal_optical_phonon_meV": 83}, "masses_of_one_band_and_valley_in_HSE06": {"electron": {"density_of_states": 1.8, "harmonic_mean": 1.8}, "hole": {"density_of_states": 2.5, "harmonic_mean": 1.7}}}, "notes_on_the_results": {"notes_with_values_in_HSE06_unless_they_name_another_method": ["In N_O(+4), N has left its site.", "N_O(+4) is never the lowest charge (a negative U), by at least 0.00 eV: +5 and +3 are equal at 1.12 eV from the valence band's edge.", "In N_O(+3), N has left its site."]}, "run_times": ["HSE06 relaxation and search for lower electronic states in our DFT code, 3 runs (144 atoms): 29 to 30 s each on one H100.", "HSE06 in our DFT code: both charges' relaxations, the points of both curves, and the searches for lower electronic states (144 atoms): 186 s on one H100.", "HSE06 relaxation of the perfect supercell, and band edges in the primitive cell, in our DFT code (144 atoms): 24 s on one H200.", "HSE06 electron–phonon couplings with the band edges in our DFT code (144 atoms): 143 s on one H100.", "DD-r²SCAN in our DFT code: both charges' relaxations, the points of both curves, and the searches for lower electronic states (144 atoms): 226 s on one H100.", "DD-r²SCAN relaxation of the perfect supercell, and band edges in the primitive cell, in our DFT code (144 atoms): 24 s on one H200.", "HISS in our DFT code: both charges' relaxations, the points of both curves, and the searches for lower electronic states (144 atoms): 261 s on one H100.", "HISS relaxation of the perfect supercell, and band edges in the primitive cell, in our DFT code (144 atoms): 34 s on one H200.", "r²SCAN in our DFT code: both charges' relaxations, the points of both curves, and the searches for lower electronic states (144 atoms): 907 s on 32 vCPUs (AMD EPYC 9755).", "r²SCAN relaxation of the perfect supercell, and band edges in the primitive cell, in our DFT code (144 atoms): 17 s on 32 vCPUs (AMD EPYC)."]}